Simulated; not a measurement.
{"material": "amorphous Si₀.₆Mg₀.₄O₁.₆ on 4H-SiC", "family": "amorphous insulators on GaN and silicon carbide", "design": {"channel": "4H-SiC", "host": "Si", "guest": "Mg", "share": 0.4, "nitrogen": 0}, "what": "one cell of amorphous Si₀.₆Mg₀.₄O₁.₆", "formula": "Mg18O72Si27", "method": "Quenched from the melt with the learned potential PET-MAD, which also gave the vibrations, and relaxed with its cell in r²SCAN (our DFT code). The gap with vibrations is from one snapshot, so its difference from the gap at rest is noisy. A gap is at Γ. It passes over one filled level for every 20 anions, and up to as many empty ones that are spread over fewer than ten atoms. The optical permittivity is from r²SCAN in VASP.", "check_against_measurements": {"summary": "Barriers for holes were compared with 18 photoemission values from three groups, mostly of simple oxides on GaN. A change of insulator within one group's values was 0.63 eV off, against 1.03 eV for predicting no change, but among the metal oxides alone it was hardly better than predicting no change. Barriers for electrons failed the same check (1.6 eV off, no better than no change), and oxynitrides, the interface's own dipole and the other properties are unchecked.", "properties": {"barrier for holes": {"bar": "missed, with an error in a change of 0.63 eV, where 0.5 was allowed and predicting no change gives 1.03", "least_change_taken_as_resolved": "0.65 eV"}}, "failed": {"barrier for electrons": "an error in a change of 1.63 eV, against a bar of 0.50 and 1.60 for predicting no change"}}, "known_limit": "Against 12 measured cases on GaN and SiC, ten of this method's conduction edges were within about 0.8 eV, as often high as low. MgO's was about 3 eV too low, and that of an oxide of Al and Ti 1.5 eV too high. So a change in the barrier for electrons between insulators was no better than predicting none.", "caveats": ["By our own rule, a cell is partly crystallised if its cations' strongest Bragg peak is over half a perfect crystal's. Glassy ones have 0.15 to 0.4 of it, and some lie between.", "The hybrid's gaps of these glasses can miss those of real films by about 2 eV either way. Silica's is 9.9 eV against a measured 8.9 (Afanas'ev and Stesmans, 2000), and MgO's barriers on GaN are 2.3 eV for holes and 0.1 for electrons, against a measured 1.2 and 2.8 (Supardan and colleagues, 2019)."], "quench_ps": 14.1, "partly_crystallised": false, "density_g_cm3": 2.561, "optical_permittivity_zz": 2.374, "gap_ev": {"r2scan": 4.718, "hse06": 5.813, "dielectric_dependent_pbe0": 8.3, "dielectric_dependent_pbe0_with_vibrations": 7.826}, "cations": {"Mg": {"anions_around": 4.611, "median_bond_angstrom": 2.042}, "Si": {"anions_around": 4.0, "median_bond_angstrom": 1.629}}, "largest_force_left_ev_angstrom": 0.035, "structure_from_learned_potential": {"lattice_angstrom": [[11.561, 0.0, 0.0], [0.0, 11.561, 0.0], [0.0, 0.0, 11.561]], "sites_fractional": [["O", 0.4236, 0.246, 0.1073], ["O", 0.478, 0.1382, 0.5497], ["O", 0.8155, 0.9833, 0.084], ["O", 0.7675, 0.087, 0.8875], ["O", 0.9359, 0.2616, 0.599], ["O", 0.6146, 0.8465, 0.3977], ["O", 0.4945, 0.6988, 0.7057], ["Si", 0.9001, 0.2015, 0.7229], ["O", 0.3397, 0.6702, 0.8575], ["O", 0.0089, 0.1565, 0.0539], ["O", 0.6161, 0.3243, 0.5569], ["O", 0.0334, 0.6581, 0.9132], ["O", 0.4614, 0.2897, 0.7292], ["O", 0.2344, 0.1415, 0.9912], ["Si", 0.427, 0.7658, 0.5912], ["O", 0.4553, 0.9014, 0.5859], ["Si", 0.9088, 0.4127, 0.8666], ["Si", 0.2968, 0.2577, 0.0386], ["O", 0.7945, 0.114, 0.6708], ["Si", 0.9089, 0.3552, 0.4958], ["O", 0.25, 0.776, 0.0475], ["Si", 0.2791, 0.4152, 0.6039], ["Si", 0.1103, 0.9805, 0.5117], ["Mg", 0.3495, 0.0404, 0.6074], ["Si", 0.7091, 0.9294, 0.3406], ["O", 0.6517, 0.0036, 0.234], ["Mg", 0.866, 0.6556, 0.9685], ["O", 0.8565, 0.7687, 0.6347], ["O", 0.7628, 0.7124, 0.8386], ["Mg", 0.417, 0.5223, 0.4627], ["Mg", 0.044, 0.824, 0.945], ["Mg", 0.5765, 0.9923, 0.516], ["O", 0.094, 0.9805, 0.9604], ["O", 0.1776, 0.8538, 0.7965], ["Si", 0.7139, 0.0455, 0.7713], ["Si", 0.8267, 0.8137, 0.7592], ["Mg", 0.0325, 0.3162, 0.1045], ["O", 0.3552, 0.5224, 0.6619], ["O", 0.5544, 0.313, 0.9385], ["O", 0.5907, 0.6206, 0.2135], ["Si", 0.1215, 0.0776, 0.057], ["O", 0.5754, 0.0701, 0.7531], ["Mg", 0.1578, 0.3515, 0.8359], ["O", 0.3414, 0.0467, 0.7778], ["O", 0.8226, 0.1607, 0.2203], ["Mg", 0.1542, 0.0347, 0.785], ["O", 0.1736, 0.498, 0.2849], ["O", 0.8106, 0.4503, 0.5246], ["O", 0.2918, 0.7549, 0.6252], ["Si", 0.5847, 0.7005, 0.0964], ["Si", 0.3367, 0.7846, 0.1605], ["Mg", 0.8547, 0.1141, 0.4914], ["Mg", 0.5814, 0.6889, 0.3758], ["O", 0.8157, 0.4949, 0.9303], ["O", 0.4476, 0.688, 0.4792], ["O", 0.3263, 0.3272, 0.9144], ["O", 0.6555, 0.5143, 0.6795], ["Si", 0.6716, 0.4581, 0.5564], ["O", 0.9167, 0.3701, 0.2055], ["O", 0.3014, 0.5167, 0.0899], ["Mg", 0.9228, 0.0479, 0.9331], ["Si", 0.2967, 0.5374, 0.2242], ["O", 0.8462, 0.3053, 0.801], ["O", 0.9205, 0.881, 0.8381], ["O", 0.1844, 0.0431, 0.6127], ["O", 0.2121, 0.3057, 0.1365], ["Si", 0.7348, 0.0807, 0.1519], ["Mg", 0.321, 0.831, 0.8976], ["O", 0.0478, 0.6302, 0.4296], ["O", 0.688, 0.3453, 0.2572], ["O", 0.3186, 0.6757, 0.2509], ["O", 0.3198, 0.1284, 0.3118], ["O", 0.4679, 0.7788, 0.109], ["Si", 0.4545, 0.356, 0.8508], ["O", 0.0905, 0.6671, 0.6877], ["Mg", 0.9764, 0.7201, 0.5415], ["O", 0.0292, 0.4044, 0.4481], ["Si", 0.534, 0.203, 0.0237], ["O", 0.1967, 0.9592, 0.4022], ["O", 0.7112, 0.9041, 0.7474], ["Si", 0.2527, 0.0116, 0.284], ["O", 0.1539, 0.0325, 0.1842], ["O", 0.5997, 0.5198, 0.4453], ["O", 0.1821, 0.5156, 0.84], ["Si", 0.8187, 0.8492, 0.1361], ["O", 0.9215, 0.7808, 0.0738], ["Si", 0.4661, 0.0272, 0.835], ["O", 0.9682, 0.4925, 0.7616], ["O", 0.4748, 0.1003, 0.9539], ["Mg", 0.3319, 0.2849, 0.2678], ["O", 0.8513, 0.2666, 0.4026], ["Si", 0.0685, 0.5827, 0.7998], ["O", 0.65, 0.1662, 0.0828], ["O", 0.8183, 0.8612, 0.2785], ["O", 0.3296, 0.9049, 0.2307], ["O", 0.0919, 0.8477, 0.5722], ["O", 0.5895, 0.6493, 0.9663], ["O", 0.0035, 0.1342, 0.7865], ["Si", 0.1117, 0.513, 0.4117], ["Mg", 0.676, 0.5481, 0.8431], ["Si", 0.1672, 0.7864, 0.675], ["Mg", 0.234, 0.6096, 0.9753], ["O", 0.0198, 0.3699, 0.941], ["Mg", 0.6003, 0.7822, 0.8428], ["O", 0.3892, 0.3521, 0.5301], ["O", 0.728, 0.0208, 0.4452], ["Si", 0.4115, 0.5968, 0.7675], ["O", 0.2057, 0.3317, 0.679], ["O", 0.6991, 0.785, 0.0994], ["O", 0.9897, 0.0297, 0.4786], ["Si", 0.4925, 0.2694, 0.5914], ["Mg", 0.5838, 0.4637, 0.2749], ["O", 0.4801, 0.4933, 0.8382], ["O", 0.4769, 0.8924, 0.8701], ["Si", 0.8164, 0.2966, 0.2624], ["O", 0.397, 0.4559, 0.2953], ["O", 0.2284, 0.4912, 0.4959]]}, "structure_after_r2scan": {"lattice_angstrom": [[11.369, 0.042, -0.052], [0.042, 11.707, 0.07], [-0.052, 0.07, 11.437]], "sites_fractional": [["O", 0.4303, 0.2469, 0.11], ["O", 0.4761, 0.1411, 0.5494], ["O", 0.8229, 0.9823, 0.0885], ["O", 0.7682, 0.0858, 0.8891], ["O", 0.9384, 0.2643, 0.603], ["O", 0.6151, 0.8443, 0.3989], ["O", 0.495, 0.6991, 0.7058], ["Si", 0.8984, 0.2042, 0.7266], ["O", 0.338, 0.6694, 0.8564], ["O", 0.009, 0.1563, 0.0555], ["O", 0.6166, 0.3251, 0.5571], ["O", 0.0393, 0.6557, 0.9134], ["O", 0.459, 0.2924, 0.7281], ["O", 0.2379, 0.1428, 0.9971], ["Si", 0.426, 0.7673, 0.5897], ["O", 0.4525, 0.902, 0.5864], ["Si", 0.9074, 0.414, 0.8681], ["Si", 0.2998, 0.258, 0.0432], ["O", 0.7931, 0.1179, 0.6711], ["Si", 0.9087, 0.3564, 0.4983], ["O", 0.2404, 0.7745, 0.0467], ["Si", 0.2781, 0.418, 0.6006], ["Si", 0.1092, 0.9813, 0.51], ["Mg", 0.3471, 0.0424, 0.6088], ["Si", 0.7112, 0.9266, 0.3438], ["O", 0.6538, 0.0013, 0.2346], ["Mg", 0.8686, 0.6562, 0.9688], ["O", 0.8526, 0.7771, 0.6272], ["O", 0.7672, 0.714, 0.8345], ["Mg", 0.414, 0.5283, 0.4601], ["Mg", 0.0526, 0.8224, 0.9506], ["Mg", 0.5728, 0.9938, 0.5143], ["O", 0.0972, 0.9812, 0.9635], ["O", 0.1776, 0.8527, 0.7963], ["Si", 0.7134, 0.0467, 0.7714], ["Si", 0.8293, 0.817, 0.7558], ["Mg", 0.0332, 0.3136, 0.1068], ["O", 0.3588, 0.5226, 0.6572], ["O", 0.5591, 0.3096, 0.9363], ["O", 0.5947, 0.622, 0.2133], ["Si", 0.1238, 0.0781, 0.0601], ["O", 0.5726, 0.0713, 0.754], ["Mg", 0.1593, 0.3513, 0.8339], ["O", 0.3383, 0.0492, 0.7813], ["O", 0.8251, 0.1568, 0.231], ["Mg", 0.1522, 0.0326, 0.7878], ["O", 0.1666, 0.4986, 0.2792], ["O", 0.8111, 0.4524, 0.5267], ["O", 0.289, 0.7531, 0.6229], ["Si", 0.5853, 0.702, 0.0953], ["Si", 0.3313, 0.7797, 0.1599], ["Mg", 0.853, 0.1164, 0.4899], ["Mg", 0.5853, 0.688, 0.377], ["O", 0.8159, 0.4964, 0.9339], ["O", 0.4475, 0.6912, 0.4771], ["O", 0.3269, 0.3264, 0.9163], ["O", 0.6525, 0.5136, 0.6801], ["Si", 0.67, 0.4578, 0.5571], ["O", 0.9129, 0.366, 0.2049], ["O", 0.2981, 0.5147, 0.0844], ["Mg", 0.9254, 0.046, 0.935], ["Si", 0.2929, 0.5334, 0.22], ["O", 0.8435, 0.3074, 0.8038], ["O", 0.9262, 0.8799, 0.8362], ["O", 0.1791, 0.0422, 0.6153], ["O", 0.2152, 0.3039, 0.1432], ["Si", 0.7405, 0.0784, 0.1557], ["Mg", 0.3232, 0.8272, 0.8994], ["O", 0.0381, 0.6296, 0.4228], ["O", 0.681, 0.3402, 0.2554], ["O", 0.3152, 0.6696, 0.2486], ["O", 0.3329, 0.1199, 0.3097], ["O", 0.4624, 0.7738, 0.1031], ["Si", 0.4555, 0.3565, 0.851], ["O", 0.0848, 0.6704, 0.6848], ["Mg", 0.9731, 0.7244, 0.5341], ["O", 0.0285, 0.4049, 0.4464], ["Si", 0.5394, 0.2019, 0.0247], ["O", 0.205, 0.9595, 0.4073], ["O", 0.7118, 0.9075, 0.7475], ["Si", 0.2593, 0.0074, 0.2853], ["O", 0.1548, 0.0314, 0.189], ["O", 0.5985, 0.5199, 0.4439], ["O", 0.1838, 0.5137, 0.8309], ["Si", 0.8212, 0.848, 0.1384], ["O", 0.9238, 0.7786, 0.0756], ["Si", 0.4652, 0.0277, 0.8395], ["O", 0.9628, 0.4952, 0.7608], ["O", 0.4783, 0.0982, 0.9595], ["Mg", 0.3395, 0.2788, 0.2743], ["O", 0.8468, 0.2696, 0.4069], ["Si", 0.0669, 0.5825, 0.7957], ["O", 0.6594, 0.1658, 0.0823], ["O", 0.8218, 0.8576, 0.2825], ["O", 0.3293, 0.897, 0.232], ["O", 0.0884, 0.8498, 0.5692], ["O", 0.5939, 0.6513, 0.965], ["O", 0.0031, 0.1352, 0.7908], ["Si", 0.1065, 0.5148, 0.4071], ["Mg", 0.6765, 0.5513, 0.8423], ["Si", 0.1641, 0.7872, 0.6741], ["Mg", 0.2263, 0.6087, 0.9708], ["O", 0.0224, 0.3708, 0.9414], ["Mg", 0.602, 0.7844, 0.8409], ["O", 0.387, 0.3535, 0.5247], ["O", 0.7283, 0.0174, 0.4482], ["Si", 0.411, 0.5962, 0.7665], ["O", 0.2028, 0.3348, 0.6746], ["O", 0.6967, 0.791, 0.0998], ["O", 0.9893, 0.0322, 0.4682], ["Si", 0.4908, 0.271, 0.5899], ["Mg", 0.5821, 0.4647, 0.2722], ["O", 0.479, 0.4928, 0.841], ["O", 0.4778, 0.8935, 0.872], ["Si", 0.8126, 0.2935, 0.264], ["O", 0.3957, 0.4549, 0.2932], ["O", 0.2261, 0.4973, 0.4927]]}, "run_times": ["r²SCAN and HSE06 on the channel's crystal in our DFT code (8 atoms): 8 s on 16 vCPUs (Intel Xeon).", "melt, quench and vibrations of the glass with PET-MAD, 6 runs (117 atoms): 1,470 to 2,475 s each on 4 vCPUs (AMD EPYC, Intel Xeon).", "r²SCAN relaxation of the glass in our DFT code, 6 runs (117 atoms): 83 to 596 s each on 16 vCPUs (AMD EPYC, Intel Xeon).", "levels of the glass in our DFT code, once with HSE06 and twice with dielectric-dependent PBE0, 6 runs (117 atoms): 192 to 571 s each on 16 vCPUs (AMD EPYC, Intel Xeon).", "melt and quench of the insulator on the channel with PET-MAD, 10 runs (292 atoms): 843 to 2,127 s each on 16 vCPUs (AMD EPYC, Intel Xeon).", "r²SCAN relaxation of the stack in our DFT code, 10 runs (388 atoms): 171 to 499 s each on 16 vCPUs (Intel Xeon)."]}